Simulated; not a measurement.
{"formula": "Cu2InAlSe4", "space_group": "I-42m", "property": "point defect", "of": {"defect": "In on Cu's site"}, "method": {"name": "HSE06 supercell at one k-point, with the atoms held where r²SCAN left them after a search in PBEsol, and corrected for its size", "program": "VASP 6.6.1, with our DFT code for the band gap and the permittivities, and pydefect 0.10.1 for the correction"}, "notes": ["Only the nearest neighbours are listed, so longer bonds may be left out.", "A shallow level's depth isn't the hybrid's own, since the model takes its mass and permittivity from the study in r²SCAN.", "The remaining notes are on the crystal's structure and ground state.", "r²SCAN puts Cu's and Ag's filled d levels too high, so such a compound's gap is typically 0.6 to 1.1 eV too narrow, and can close."], "caution": "Some of these results are doubtful; see the notes after them.", "values": {"host_band_gap_eV": 1.18, "stable_charges": [2, 1, 0], "further_charges_may_be_stable": true, "transition_levels": [{"charges": "+2/+1", "above_valence_band_eV": 1.12, "below_conduction_band_eV": 0.06, "kind": "shallow donor"}, {"charges": "+1/0", "above_valence_band_eV": 1.16, "below_conduction_band_eV": 0.01, "kind": "shallow donor"}]}, "structure": {"cell": {"a": 5.694, "c": 11.354}, "sites": [["Cu", "4d", 0, 0.5, 0.25], ["In", "2a", 0, 0, 0], ["Al", "2b", 0, 0, 0.5], ["Se", "8i", 0.2341, 0.2341, 0.3673]], "relaxed_in": "r²SCAN", "starting_structure": "a calculated one from the Alexandria database"}, "ground_state": {"method": "r²SCAN", "program": "our DFT code", "energy_above_hull_meV_per_atom": 5, "magnetic_order": "none"}, "notes_on_the_results": {"notes": ["Charges from +2 to 0 were calculated, in a supercell of 48 atoms whose images lie 10.6 Å apart. There, at one mean-value k-point, away from Γ, VASP relaxed eleven defect structures with PBEsol, and then, with r²SCAN, the best at each charge that the defect held. A relaxation stops, often at its first step in the second functional, once it is predicted to gain under 4 meV more in the first or 8 meV in the second, and that gain is counted. One that runs out of steps may have up to 50 meV left. The size correction (after Kumagai and Oba) uses a static permittivity of 9.9 to 10.8 by axis, from our DFT code's perturbation theory with r²SCAN. That functional gives this crystal a direct gap of only 0.43 eV, so the permittivity is a rough one, from a coarse k-mesh that avoids the points of high symmetry.", "VASP then ran HSE06 on four of the defect's structures and on the perfect cell, with the atoms held. Those are the states that were stable in r²SCAN or might become so, and the hybrid hasn't tested any other charge. The valence-band top is the perfect cell's highest level, moved by r²SCAN's step from its k-point to the true top, and the gap of 1.2 eV is HSE06's by our DFT code.", "As the Fermi level rises through the gap, the defect's charge goes from +2 to +1, then 0. (+2/+1) is shallow: no deeper state of its electron was found, and a hydrogen-like model with a calculated band mass of 0.12 free-electron masses binds it by roughly 0.061 eV. (+1/0) is shallow: no deeper state of its electron was found, and a hydrogen-like model with a calculated band mass of 0.12 free-electron masses binds it by roughly 0.015 eV. No negative state was found to be stable in the gap.", "Counting from the valence-band top, the study from r²SCAN's energies, in the same gap, has (+2/+1) at 1.05 eV; (+1/0) not settled. That study's energy at a charge of +1 isn't plain r²SCAN's, whose self-interaction tends to spread a carrier. The trapped electron's energy is taken from its orbital, as calculated in the same structure without that carrier. Not all of that study's levels are settled.", "At a charge of +2, it has 4 Se at 2.61 Å, where Cu had 4 Se at 2.42 Å.", "No run was made at a negative charge, since the search stops where PBEsol shows no level of the defect's own for more electrons, so such a state isn't ruled out.", "Another form of this crystal is 1 meV per atom lower, so this one may be unstable to a distortion that this supercell can't hold."], "on_the_method": {"known_error": "This sort of defect wasn't checked systematically, but donors' levels deeper than 0.1 eV were 0.3 eV from measured ones on average, and anion vacancies' 0.5 eV."}}, "run_times": {"this_property": ["Our DFT code, r²SCAN single point (8 atoms, 75 k-points): 9 s on 4 vCPUs (Intel Xeon).", "Our DFT code, HSE06 single point with band energies (8 atoms, 75 k-points, bands at 1 k-point): 45 s on 16 vCPUs (Intel Xeon).", "Our DFT code, r²SCAN single point with band energies (8 atoms, 5×5×5 k-mesh, bands at 4 k-points): 9 s on 4 vCPUs (Intel Xeon).", "Our DFT code, r²SCAN DFPT permittivity and Born charges with their ground state (8 atoms, 75 k-points): 17 min on 4 vCPUs (Intel Xeon).", "Our DFT code, r²SCAN DFPT Γ-point phonons with their ground state (8 atoms, 75 k-points): 16 min on 16 vCPUs (Intel Xeon).", "pydefect, finite-size charge corrections, 18 runs: 2 to 4 s each on 4 vCPUs, summing to 43 s.", "Its runs, timed or not, include those on the perfect crystal, and the semilocal search for the defect's structures."]}}